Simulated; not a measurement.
{"formula": "CsYCdI6", "space_group": "P312", "property": "orbital make-up of the electronic states", "method": {"name": "r²SCAN+rVV10, with Löwdin's projections of the states", "program": "our DFT code", "known_error": "In our tests on 61 crystals, our DFT code and VASP agreed within 0.05 eV on a centre and 1 point on a share nine times in ten, but another choice of orbitals often changes a share by 10 to 60% of itself, and typically moves a centre by 0.1 eV, or by 0.3 for an early metal's d and 0.7 for a metal's p."}, "notes": ["Our DFT code projects the states on free atoms' orbitals, made orthogonal by Löwdin's method, and our own script averages over energy, so counts and shares are approximate.", "A shell's centre is the mean energy of the middle 80% of its filled states, over all its element's atoms, and its marks are the means around their 10% and 90% points. Its count includes its share of the bonds, so a formally empty shell has one too.", "In our tests against measurement (in arXiv:1505.05245 and arXiv:2007.11150), r²SCAN put the d states of Zn and Cd 1.6 to 3.2 eV too high.", "Energies are from the valence-band top, and states are counted down to −17 eV. A shell may have gaps between its marks, so its centre is a mean and needn't be a level. Weight in a distant band can pull a mark far out, and the centre too.", "The shares of the highest filled and the lowest empty state are means over any states that are degenerate with them. Those within 0.3 eV can differ, since a flatter band nearby can outweigh that state.", "The empty d shell of Cs isn't projected on, so the other atoms' shares take in part of that weight.", "The d shell of Y is wide enough to take in part of the neighbours' states, so its weight in the filled states can be too high.", "These states are calculated without spin–orbit coupling, which would split Cs 5p and I 5p.", "The remaining notes are on the crystal's structure and ground state.", "The gap of a halide in r²SCAN+rVV10 is typically 25 to 35% too narrow, by our tests.", "With spin–orbit coupling a gap in r²SCAN+rVV10 is usually too narrow, so it needn't be nearer the real one than the gap without."], "caution": "Some of these results are doubtful; see the notes after them.", "values": {"filled_shells": {"Cs 5p": {"electrons_per_atom": 6.0, "centre_eV": -7.21, "lower_mark_eV": -7.3, "upper_mark_eV": -7.2}, "Y 4d": {"electrons_per_atom": 1.7, "centre_eV": null, "lower_mark_eV": null, "upper_mark_eV": -0.7}, "Cd 4d": {"electrons_per_atom": 10.0, "centre_eV": -7.49, "lower_mark_eV": -7.5, "upper_mark_eV": -7.4}, "I 5p": {"electrons_per_atom": 5.5, "centre_eV": -1.1, "lower_mark_eV": -2.4, "upper_mark_eV": -0.2}}, "shares_within_0.3_eV_of_the_valence_band_top_percent": {"I 5p": 97, "Cd 4d": 1, "Y 4d": 1, "the rest": 1}, "shares_within_0.3_eV_of_the_conduction_band_bottom_percent": {"Y 4d": 36, "I 5p": 19, "the rest": 46}, "shares_of_the_highest_filled_state_percent": {"I 5p": 99, "Cd 4d": 1}, "shares_of_the_lowest_empty_state_percent": {"Y 4d": 33, "I 5p": 14, "the rest": 53}}, "structure": {"cell": {"a": 7.696, "c": 8.527}, "sites": [["Cs", "1a", 0, 0, 0], ["Y", "1d", "1/3", "2/3", 0.5], ["Cd", "1f", "2/3", "1/3", 0.5], ["I", "6l", 0.3668, 0.0033, 0.705]], "relaxed_in": "r²SCAN+rVV10", "starting_structure": "a calculated one from the Alexandria database"}, "ground_state": {"method": "r²SCAN+rVV10", "program": "our DFT code", "energy_above_hull_meV_per_atom": 55, "magnetic_order": "none"}, "notes_on_the_results": {"notes": ["Part of Y 4d lies far down, among the s bands, which pull its lower mark down to −10.0 eV, and can pull its centre too, which comes out at −2.24 eV, so neither is given as a value.", "The highest energy at which Cs 5p holds most of the states is −7.15 eV, and the next band begins 3.65 eV above that.", "The rest of the states lies in shells that aren't named, such as most elements' outer s, or in no orbital, as between the atoms. At the conduction-band bottom it is so large that the named shells are a poor description. Most metals' empty p shells aren't projected on, so their neighbours' counts and shares take in part of that weight."]}, "run_times": {"this_property": ["Our DFT code, r²SCAN+rVV10 single point with density of states (9 atoms, 48 k-points, 567-point k-mesh for the density of states): 18 s on 16 vCPUs (AMD EPYC)."]}}